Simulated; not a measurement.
{"formula": "V2IrPd", "space_group": "P4/mmm", "property": "magnetic ordering temperature, exchange couplings and magnons", "method": {"name": "r²SCAN linear response, with a classical Monte Carlo", "program": "The DFT code and UppASD 6.0.2"}, "notes": ["The spins are turned slightly, with all the electrons free to relax, and the energy is mapped on E = −Σ J e·e over pairs of unit vectors, so a positive J favours parallel spins.", "The model leaves out anisotropy, which can hold a collinear order against a small gain.", "The Curie–Weiss temperature is much rougher than an ordering temperature, and can have the wrong sign where couplings compete.", "A coupling's neighbours are the number of such pairs that an atom of its first site has, on average.", "The values leave out spin–orbit coupling."], "caution": "Some of these results are doubtful; see the notes after them.", "structure": {"cell": {"a": 3.839, "c": 3.747}, "sites": [["V", "2e", 0, 0.5, 0.5], ["Ir", "1a", 0, 0, 0], ["Pd", "1c", 0.5, 0.5, 0]], "relaxed_in": "r²SCAN", "starting_structure": "a calculated one from the Alexandria database"}, "values": {"neel_temperature_K": null, "mean_field_temperature_K": null, "curie_weiss_temperature_K": -282, "model_keeps_the_order": false, "magnon_bandwidth_meV": null, "mean_spins_with_what_they_induce_μB": {"V": 0.7}, "chief_couplings": [{"pair": "V–V", "distance_Å": 2.71, "neighbours": 4, "spins": "opposed", "J_meV": -10.8}, {"pair": "V–V", "distance_Å": 3.75, "neighbours": 2, "spins": "parallel", "J_meV": -0.8}, {"pair": "V–V", "distance_Å": 3.84, "neighbours": 2, "spins": "parallel", "J_meV": -3.8}, {"pair": "V–V", "distance_Å": 3.84, "neighbours": 2, "spins": "parallel", "J_meV": -1.8}, {"pair": "V–V", "distance_Å": 4.63, "neighbours": 8, "spins": "opposed", "J_meV": -1.0}, {"pair": "V–V", "distance_Å": 5.36, "neighbours": 4, "spins": "parallel", "J_meV": 1.6}, {"pair": "V–V", "distance_Å": 5.36, "neighbours": 4, "spins": "parallel", "J_meV": 1.1}, {"pair": "V–V", "distance_Å": 5.43, "neighbours": 4, "spins": "parallel", "J_meV": -3.2}, {"pair": "V–V", "distance_Å": 6.07, "neighbours": 8, "spins": "opposed", "J_meV": -1.5}, {"pair": "V–V", "distance_Å": 8.14, "neighbours": 4, "spins": "opposed", "J_meV": 2.1}]}, "ground_state": {"method": "r²SCAN", "program": "dft", "energy_above_hull_meV_per_atom": 109, "magnetic_order": "antiferromagnetic"}, "notes_on_the_results": {"notes": ["The state that began with all its spins parallel has lost its moments, and lies 7.5 meV per spin above this order in r²SCAN, which is far less than parallel spins do in the model. So its spins don't follow the model, and none of these values can be relied on.", "In this calculation it is a metal.", "All of one atom's couplings add up to: V +31.5 meV. In such a sum each counts as positive where it favours this order. The model fades them out between 12 and 24 Å, and each sum is of the faded ones, though the chief couplings are given whole. Couplings that aren't listed change these sums markedly. In the model, parallel spins lie 52 meV per spin above this order, with the structure held.", "Cooled in UppASD, the model ends in a spiral or canted state, 4.1 meV per spin below this order. That gain is 20.7% of the cooled state's energy. In that state the V–V pairs at 5.43 Å that are parallel in this order have a mean cosine of +0.01, and the V–V pairs at 8.14 Å that are opposed in this order have a mean cosine of +0.70.", "In a classical Monte Carlo (UppASD) the cooled state orders at 92 K, against 154 K in mean field. Since that state isn't the collinear order that was calculated, neither of its temperatures is given as a value. Couplings from small turns may not hold so far from the calculated order, so they suggest only that turning some spins would lower it. Moments this small change their size as they turn, which the model leaves out, so the temperatures may be wrong by a factor of two or more.", "The response is on a k-mesh of 1,458 points, with a smearing of 0.1 eV.", "A metal's distant couplings converge slowly. In our test on 142 metals of up to 16 atoms, by the force theorem, a k-mesh 1.5 times as fine, with the couplings faded out by 36 Å, changed the mean-field temperature by a median 1%. It changed those stiffnesses and magnon speeds that we would give as values by a median 3%, and one in ten by over 14%, and it reversed the order's stability against small turns in 9 of the metals.", "The remaining notes are on the crystal's structure and ground state.", "DFT often gives a metal weak moments that the real one lacks, so this one's may not be real."]}, "run_times": {"this_property": ["r²SCAN single point (4 atoms, 250 k-points, spin-polarised, light settings): 11 s on 4 vCPUs (Intel Xeon).", "r²SCAN single point with exchange couplings (4 atoms, 1,458 k-points, spin-polarised): 11 min on 4 vCPUs (Intel Xeon).", "UppASD, classical Heisenberg Monte Carlo temperature scan with the model's ground state (2 spins and 2,092 couplings per cell, supercells of some thousands of spins): 12 min on 4 vCPUs (AMD EPYC).", "Together these used 92 vCPU-minutes."]}}